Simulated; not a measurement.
{"formula": "SbPS", "space_group": "P1", "property": "piezoelectric response", "method": {"name": "r²SCAN+rVV10, from the Berry phases and stresses of strained cells, the Born charges and the vibrations at Γ, at 0 K, with the response to a field in r²SCAN", "program": "dft", "known_error": "In our tests of r²SCAN on three crystals like wurtzite, d₃₃ was 2 to 20% from the measured one, and a soft crystal's coefficients, or those whose electrons' and atoms' parts largely cancel, can be much further off."}, "notes": ["The coefficients are the independent ones of one domain, in Voigt's notation, with x along a and y in the plane of a and b. e is for a held strain, and d for a free crystal. Both change sign in the inverted crystal.", "The values leave out spin–orbit coupling.", "The remaining notes are on the crystal's structure and ground state.", "Without spin–orbit coupling, a narrow gap in r²SCAN+rVV10 of a compound of Sb, Te, Hg or Tl can be too wide as well as too narrow.", "With spin–orbit coupling a gap in r²SCAN+rVV10 is usually too narrow, so it needn't be nearer the real one than the gap without."], "values": {"largest_longitudinal_e_C_per_m2": 0.51, "largest_longitudinal_d_pC_per_N": 22.1, "largest_shear_d_pC_per_N": 39.3, "size_of_hydrostatic_d_pC_per_N": 13.6, "largest_longitudinal_g_mV_m_per_N": 187, "largest_thickness_coupling_k2_percent": 7.3, "largest_shear_thickness_coupling_k2_percent": 10.5, "largest_clamped_film_e31f_C_per_m2": 0.47, "largest_harvesting_figure_GPa": 1.9, "e_C_per_m2": {"e11": -0.47, "e12": 0.06, "e13": -0.03, "e14": 0.01, "e15": 0.08, "e16": -0.09, "e21": -0.01, "e22": -0.2, "e23": 0.0, "e24": 0.07, "e25": 0.17, "e26": 0.09, "e31": -0.1, "e32": 0.08, "e33": 0.49, "e34": -0.05, "e35": -0.08, "e36": 0.03}, "d_pC_per_N": {"d11": -21.2, "d12": 2.3, "d13": 6.1, "d14": 0.9, "d15": 3.1, "d16": -9.5, "d21": -0.3, "d22": -6.8, "d23": 2.9, "d24": 6.3, "d25": 8.2, "d26": 10.4, "d31": -10.0, "d32": -2.7, "d33": 14.6, "d34": 15.9, "d35": -4.2, "d36": -7.9}}, "structure": {"cell": {"a": 4.489, "b": 5.97, "c": 6.782, "alpha": 107.88, "beta": 91.25, "gamma": 112.28}, "sites": [["Sb", "1a", 0, 0, 0], ["Sb", "1a", 0.4163, 0.5598, 0.733], ["P", "1a", 0.0451, 0.5843, 0.0148], ["P", "1a", 0.4381, 0.703, 0.2799], ["S", "1a", 0.1951, 0.7753, 0.542], ["S", "1a", 0.7427, 0.0888, 0.3142]], "relaxed_in": "r²SCAN+rVV10", "starting_structure": "a calculated one from the Alexandria database"}, "ground_state": {"method": "r²SCAN+rVV10", "program": "dft", "energy_above_hull_meV_per_atom": 116, "magnetic_order": "none"}, "notes_on_the_results": {"notes": ["Elastic constants, with the atoms free and no field: C₁₁ = 29.1, C₁₂ = 4.9, C₁₃ = 21.6, C₂₂ = 29.2, C₂₃ = 14.5, C₃₃ = 77.3, C₄₄ = 14.5, C₅₅ = 25.9 and C₆₆ = 10.0 GPa, among others.", "The longitudinal e is largest in size along (x, y, z) = (−0.19, −0.19, 0.96), at +0.51 C/m². Of that, −0.43 comes from the electrons with the atoms held, and +0.94 from the atoms' shifts.", "A plate's most nearly longitudinal thickness vibration has a coupling k² of up to 7.3%, with the plate's normal along (x, y, z) = (0.99, 0.12, 0.00). Along it, the static permittivity with the cell held is 12.0, and the stiffness against stretching is 29 GPa. A shear thickness vibration's k² is up to 10.5%, with the normal along (x, y, z) = (0.74, 0.39, 0.55). Its motion is along (x, y, z) = (0.74, −0.17, −0.65), with an e of 0.32 C/m² in size and a stiffness at zero field of 8.8 GPa. The static permittivity along that normal is 11.3.", "In a film that its substrate holds in the plane, the transverse coefficient e₃₁,f, which is the charge on its faces for a stretch in the plane, is up to 0.47 C/m² in size, with the film's normal along (x, y, z) = (0.59, 0.12, 0.80). With that normal, e₃₁,f is −0.47 C/m² for a stretch along (x, y, z) = (0.73, 0.33, −0.59), against 0.00 for one across that. Of the −0.47, −0.30 comes from the electrons with the atoms held, and −0.17 from the atoms' shifts, to which the vibration at 141 cm⁻¹ (57% Sb, 23% P and 20% S, by kinetic energy) gives −0.16. The harvesting figure e₃₁,f²/ε is up to 1.9 GPa, with the normal along (x, y, z) = (0.56, 0.20, 0.80), where e₃₁,f is 0.46 C/m² in size and the film's relative permittivity is 12.9.", "In size, the largest longitudinal d is 22.1 pC/N, along (x, y, z) = (0.99, 0.10, 0.09). The largest voltage coefficient g of a plate with electrodes on its faces, which is d over the free crystal's permittivity, both along its normal, is 187 mV m/N, along (x, y, z) = (0.99, 0.15, 0.06). The largest shear coefficient of any cut is 39.3 pC/N in size, with the field along (x, y, z) = (0.70, 0.24, 0.67), and the shear in a plane that contains the field. The hydrostatic coefficient, which is the polarisation that an equal pressure on all sides gives, is 13.6 pC/N in size."]}, "run_times": {"this_property": ["r²SCAN+rVV10 finite-difference Γ-point phonons with their ground state (6 atoms, 160 k-points): 2.4 min on 16 vCPUs (Intel Xeon).", "r²SCAN DFPT permittivity and Born charges with their ground state (6 atoms, 160 k-points, further k-points of its own for the field's response): 53 s on 16 vCPUs (Intel Xeon).", "r²SCAN+rVV10 single point with Berry-phase polarisation, 13 runs (6 atoms, 240 k-points): 5 to 16 s each on 16 vCPUs, summing to 1.9 min.", "Together these used 83 vCPU-minutes."]}}